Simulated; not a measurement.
{"formula": "ZrSi2", "space_group": "Cmcm", "property": "dilute substitutional solute", "of": {"solute": "La"}, "method": {"name": "r²SCAN supercell, relaxed in a fixed cell and corrected for its strain", "program": "dft", "known_error": "In pure non-magnetic metals, plain r²SCAN missed 22 measured heats of solution by 0.13 eV on average and up to 0.5, 32 changes of volume by 0.6 Å³ and up to 3.8, with transition metals' the worst, and 18 bindings with a vacancy by 0.07 eV and up to 0.2, and all three heats at saturation were 0.3 to 0.7 eV too high; no compound was checked."}, "notes": ["One atom of La took the place of one of Zr or Si in a supercell of 54 atoms that repeats every 9.3 Å, and the atoms were relaxed in the fixed cell. Each of three unlike sites was calculated.", "No site between the atoms was calculated. Each relaxation kept its starting symmetry, so a lower form with less would have been missed. Zero-point motion and the entropy of vibrations are left out.", "An element's sites are numbered in the order in which the structure lists them."], "caution": "Some of these results are doubtful; see the notes after them.", "values": {"replaces": "Zr", "heat_of_solution_from_its_element_eV": -0.15, "chemical_potential_of_the_replaced_atom_for_that_heat_from_its_element_eV": -1.97, "heat_of_solution_at_saturation_eV": 1.96, "change_of_volume_Å3_per_solute_atom": 16.8}, "structure": {"cell": {"a": 3.687, "b": 14.87, "c": 3.666}, "sites": [["Zr", "4c", 0, 0.1059, 0.25], ["Si", "4c", 0, 0.4483, 0.25], ["Si", "4c", 0, 0.7497, 0.25]], "relaxed_in": "r²SCAN", "starting_structure": "a measured one from the Crystallography Open Database"}, "ground_state": {"method": "r²SCAN", "program": "dft", "energy_above_hull_meV_per_atom": 0, "magnetic_order": "none"}, "notes_on_the_results": {"notes": ["Its heat of solution on Zr is −0.15 eV, counted from double hcp La (space group P6_3/mmc), so dissolving it gives off heat. That is for the growth of the host that favours the solute most, with a chemical potential, counted from the element at 0 K, of −1.97 eV for Zr, in equilibrium with elemental Si. It would be 3.33 eV on Si1 and 3.41 eV on Si2, in the growth that favours each. At saturation the heat on Zr is 1.96 eV, with chemical potentials, counted from the elements at 0 K, of −2.09 eV for La and −1.95 eV for Zr, in equilibrium with solid LaSi₂ from the Materials Project. The higher that is, the less dissolves.", "Relaxing moves the nearest atoms: 10 Si by 0.09 Å outwards on average. By the cell's stress and the host's bulk modulus, each atom of La would swell the crystal by 16.8 Å³, or 100% of a mean atom's volume. For the fixed cell's strain, 0.09 eV has been taken off its energy there. For so large a misfit, larger cells changed the heats by up to 0.2 eV in our tests. No moment was put on the solute."]}, "run_times": {"this_property": ["Choice of a supercell: 2 s on 16 vCPUs (Intel Xeon).", "r²SCAN single point, 3 runs (6 atoms, 1,728 k-points): 17 to 21 s each on 4 vCPUs (AMD EPYC), summing to 55 s.", "r²SCAN single point, 6 runs (54 atoms): from 32 s (16 k-points, spin-polarised) to 98 s (192 k-points) on 16 vCPUs (AMD EPYC), summing to 6.3 min.", "r²SCAN relaxation in a fixed cell, 6 runs (54 atoms, 16 k-points): from 20 s (4 steps) to 35 s (8 steps) on 16 vCPUs (AMD EPYC), summing to 2.7 min.", "Together these used 2.5 vCPU-hours.", "Its runs, timed or not, include those on the perfect crystal, but not any shared ones behind its elements' energies and its competing phases."]}}